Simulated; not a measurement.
{"formula": "Zn2InGa4", "space_group": "Immm", "property": "plasma frequency and Fermi velocity", "method": {"name": "r²SCAN", "program": "The DFT code and BoltzTraP2 26.3.1", "known_error": "In our tests on 28 metals, its plasma frequencies missed the measured ones by 13% in the median and were mostly too high, most of all in the magnets Fe and FeSn, at 1.7 and 2.6 times the measured."}, "notes": ["BoltzTraP2 interpolated the bands from 3732 irreducible k-points. The sums over the Fermi surface are at 300 K, without spin–orbit coupling. The plasma frequency is Drude's, unscreened. All electrons are taken to have one mean free path λ, which isn't calculated. Correlations that make electrons heavier are left out."], "structure": {"cell": {"a": 4.957, "b": 6.548, "c": 7.904}, "sites": [["Zn", "4e", 0.2498, 0, 0], ["In", "2c", 0.5, 0.5, 0], ["Ga", "8l", 0, 0.3023, 0.204]], "relaxed_in": "r²SCAN", "starting_structure": "a calculated one from the Alexandria database"}, "values": {"plasma_frequency_eV": 8.7, "rms_fermi_velocity_1e5_m_per_s": 12.3, "resistivity_times_mean_free_path_1e-16_ohm_m2": 8.4, "lowest_plasma_frequency_eV": 8.49, "highest_plasma_frequency_eV": 9.08, "resistivity_times_mean_free_path_along_best_axis_1e-16_ohm_m2": 7.88, "resistivity_times_mean_free_path_along_worst_axis_1e-16_ohm_m2": 8.72}, "ground_state": {"method": "r²SCAN", "program": "dft", "energy_above_hull_meV_per_atom": 92, "magnetic_order": "none"}, "notes_on_the_results": {"notes": ["The plasma frequency is 9.08 eV along c, 8.53 along b and 8.49 along a, with a root mean square of 8.70. On their own k-mesh, these sums have 0.35 states per eV and atom at the Fermi level.", "The resistivity times λ is 7.88 × 10⁻¹⁶ Ω m² along c, 8.65 along b and 8.72 along a, with a harmonic mean of 8.40.", "The remaining notes are on the crystal's structure and ground state.", "The crystal's relaxation began in space group C2/m with 7 atoms in the primitive cell, and ended within 0.03 Å of the higher symmetry of space group Immm."]}, "run_times": {"this_property": ["r²SCAN single point with band energies, 8 runs (7 atoms, 392 k-points): from 9 s (bands at 447 k-points) to 26 s (bands at 1,866 k-points) on 16 vCPUs (AMD EPYC), summing to 2.1 min.", "BoltzTraP2, band interpolation and Boltzmann transport, 3 runs (7 atoms, 7 bands): from 15 s (167 irreducible k-points) to 20 s (1,297 irreducible k-points) on 4 vCPUs (AMD EPYC), summing to 53 s.", "BoltzTraP2, band interpolation and Boltzmann transport (7 atoms, 7 bands, 3,732 irreducible k-points): 38 s on 32 vCPUs (AMD EPYC).", "Together these used 58 vCPU-minutes."]}}